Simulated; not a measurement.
{"formula": "HfFe2", "space_group": "P6_3/mmc", "property": "magnetic ground state among collinear orders", "method": {"name": "r²SCAN", "program": "dft", "known_error": "On metals of V to Ni other than oxides and halides in our tests, it told rightly whether a magnet has a net moment or is an antiferromagnet in 82 of 96, made strong magnets' net moments 14% too large on average, and gave moments to 13 of 22 that have no magnetic order. Its competing phases and elements may have used any of our builds. Put on one zero, their energies agreed within 0.13 meV per atom in nine of ten, but about one magnetic run in fifty ended in another state."}, "notes": ["The moments are spins alone, and a site's is that within a sphere whose radius is about 0.4 of its atom's shortest bond.", "A label such as Hf1 counts that element's sites, in the structure's order.", "The values with spin–orbit coupling rest on a further run, with no atom moved and the spins started along c. All the others leave it out.", "The polarisation is averaged over about 0.1 eV.", "Moments that are too large can reverse the polarisation's sign, as they do in iron.", "r²SCAN puts the magnetic metals Cr, Fe and Co too low in energy beside many of their compounds, so one that has been made can seem unstable, most of all where that element is among its competing phases.", "In our tests r²SCAN made most magnetic metals' net moments too large, a few by over half. A weak moment can be several times too large, and even a large one may not be real."], "caution": "Some of these results are doubtful; see the notes after them.", "structure": {"cell": {"a": 4.978, "c": 16.24}, "sites": [["Hf", "4e", 0, 0, 0.0941], ["Hf", "4f", "1/3", "2/3", 0.1561], ["Fe", "4f", "1/3", "2/3", 0.6243], ["Fe", "6g", 0.5, 0, 0], ["Fe", "6h", 0.8342, 0.6684, 0.25]], "relaxed_in": "r²SCAN", "starting_structure": "a calculated one from the Materials Project"}, "values": {"magnetic_order": "ferrimagnetic", "kind_of_order_is_decided_in_this_method": true, "net_moment_μB_per_formula_unit": 3.7, "magnetisation_T": 0.99, "site_moments_μB": {"Hf1": -0.57, "Hf2": -0.59, "Fe1": 2.52, "Fe2": 2.46, "Fe3": 2.48}, "spin_polarisation_at_fermi_level_percent": 3, "with_spin_orbit": {"sizes_of_spin_moments_μB": {"Hf": 0.57, "Fe": 2.49}, "net_spin_moment_μB_per_formula_unit": 3.73}, "without_it_on_the_same_k_points": {"sizes_of_spin_moments_μB": {"Hf": 0.58, "Fe": 2.49}, "net_spin_moment_μB_per_formula_unit": 3.72}, "list_of_orders": [{"order": "parallel spins on Fe1, Fe2 and Fe3 with Hf1 and Hf2 opposed", "energy_meV_per_magnetic_atom": 0}, {"order": "spins opposed in none of the Fe3–Fe3 pairs at 2.48 Å, none of the Fe1–Fe2 pairs at 2.48 Å and all of the Fe1–Fe3 pairs at 2.50 Å", "energy_meV_per_magnetic_atom": 121}, {"order": "spins opposed in none of the Fe3–Fe3 pairs at 2.48 Å, all of the Fe1–Fe2 pairs at 2.48 Å and none of the Fe1–Fe3 pairs at 2.50 Å", "energy_meV_per_magnetic_atom": 142}]}, "measured": ["Measured on HfFe2 (Fd-3m): saturation moment per atom 1.12 μB (4.2 K, saturation magnetization).", "Measured on HfFe2 (MgCu2 type, Fd-3m): saturation moment per atom 0.973 μB."], "ground_state": {"method": "r²SCAN", "program": "dft", "energy_above_hull_meV_per_atom": 8}, "notes_on_the_results": {"notes": ["By their coarse meshes of k-points, the list's energies can be several meV off.", "The crystal lies 8 meV per atom above another structure of this formula, one from the Materials Project in space group Fd-3m.", "This is the lowest state found from 12 collinear starts. The list's distances and energies, per Fe, are from rougher runs with fewer k-points, on the structure relaxed from parallel spins. With the two compared states relaxed and with the full k-points, the best other state whose large spins aren't parallel lies 115 meV per Fe higher. The list leaves out further states, from +231 up."]}}